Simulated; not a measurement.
{"formula": "RbUOSe2", "space_group": "P2_1/m", "property": "orbital make-up of the electronic states", "method": {"name": "r²SCAN+rVV10, with Löwdin's projections of the states", "program": "our DFT code", "known_error": "In our tests on 61 crystals, our DFT code and VASP agreed within 0.05 eV on a centre and 1 point on a share nine times in ten, but another choice of orbitals often changes a share by 10 to 60% of itself, and typically moves a centre by 0.1 eV, or by 0.3 for an early metal's d and 0.7 for a metal's p."}, "notes": ["Our DFT code projects the states on free atoms' orbitals, made orthogonal by Löwdin's method, and our own script averages over energy, so counts and shares are approximate.", "A shell's centre is the mean energy of the middle 80% of its filled states, over all its element's atoms, and its marks are the means around their 10% and 90% points. Its count includes its share of the bonds, so a formally empty shell has one too.", "What a shell has below the lowest energy that is counted, as in the 2s bands of N, O and F, is left out, so its count can be short.", "Energies are from the valence-band top, and states are counted down to −12 eV, or −17 for Rb 4p. A shell may have gaps between its marks, so its centre is a mean and needn't be a level. Weight in a distant band can pull a mark far out, and the centre too.", "In reality the 5f states of U are much changed by spin–orbit coupling and by correlation, which are left out, so their figures are only a rough guide.", "The shares of the highest filled and the lowest empty state are means over any states that are degenerate with them. Those within 0.3 eV can differ, since a flatter band nearby can outweigh that state.", "The rest of the states lies in shells that aren't named, such as most elements' outer s, or in no orbital, as between the atoms. Most metals' empty p shells aren't projected on, so their neighbours' counts and shares take in part of that weight.", "The d shell of U is wide enough to take in part of the neighbours' states, so its weight in the filled states can be too high.", "These states are calculated without spin–orbit coupling, which would split Rb 4p and Se 4p.", "The remaining notes are on the crystal's structure and ground state.", "A partly filled 5f shell has several states in r²SCAN, and a calculation can end in one that is up to 0.1 eV per atom above the lowest, with another gap and another ranking of the magnetic orders.", "The ground state's moments on uranium are the spins alone, without the orbital moments that spin–orbit coupling brings. The real moments on uranium, and their order, may be quite different, or they may vanish.", "r²SCAN puts the filled 5f levels of uranium too high and the empty ones too low, so the real gap may be much wider than r²SCAN's.", "With spin–orbit coupling a gap in r²SCAN+rVV10 is usually too narrow, so it needn't be nearer the real one than the gap without.", "r²SCAN+rVV10 can choose the wrong magnetic order, or give one to a crystal that really has none."], "structure": {"cell": {"a": 7.642, "b": 4.255, "c": 9.183, "beta": 105.4}, "sites": [["Rb", "2e", 0.1843, 0.25, 0.316], ["U", "2e", 0.3095, 0.25, 0.8244], ["O", "2e", 0.0609, 0.25, 0.7656], ["Se", "2e", 0.6605, 0.25, 0.3651], ["Se", "2e", 0.6918, 0.25, 0.9601]], "relaxed_in": "r²SCAN+rVV10", "starting_structure": "a calculated one from the Alexandria database"}, "values": {"filled_shells": {"Rb 4p": {"electrons_per_atom": 6.0, "centre_eV": -10.13, "lower_mark_eV": -10.2, "upper_mark_eV": -10.0}, "U 6d": {"electrons_per_atom": 2.1, "centre_eV": -3.07, "lower_mark_eV": -6.1, "upper_mark_eV": -1.4}, "U 5f": {"electrons_per_atom": 2.7, "centre_eV": -1.25, "lower_mark_eV": -3.8, "upper_mark_eV": 0.0}, "O 2p": {"electrons_per_atom": 4.4, "centre_eV": -3.73, "lower_mark_eV": -4.1, "upper_mark_eV": -2.5}, "Se 4p": {"electrons_per_atom": 4.5, "centre_eV": -1.74, "lower_mark_eV": -3.1, "upper_mark_eV": -0.9}}, "shares_within_0.3_eV_of_the_valence_band_top_percent": {"U 5f": 99, "Se 4p": 1}, "shares_within_0.3_eV_of_the_conduction_band_bottom_percent": {"U 5f": 87, "Se 4p": 7, "U 6d": 4, "O 2p": 1, "the rest": 2}, "shares_of_the_highest_filled_state_percent": {"U 5f": 99, "Se 4p": 1}, "shares_of_the_lowest_empty_state_percent": {"U 5f": 85, "U 6d": 8, "Se 4p": 5, "O 2p": 1, "the rest": 2}}, "ground_state": {"method": "r²SCAN+rVV10", "program": "our DFT code", "energy_above_hull_meV_per_atom": 70, "magnetic_order": "antiferromagnetic"}, "notes_on_the_results": {"notes": ["The highest energy at which Rb 4p holds most of the states is −9.95 eV, and the next band begins 5.65 eV above that."]}, "run_times": {"this_property": ["Our DFT code, r²SCAN+rVV10 single point with density of states (20 atoms, 36 k-points, 392-point k-mesh for the density of states, spin-polarised): 3.2 min on 16 vCPUs (AMD EPYC)."]}}